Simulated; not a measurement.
{"formula": "YNiGe3", "space_group": "Cmmm", "property": "vacancy", "of": {"defect": "Ge vacancy", "site": ["Ge", "4j", 0, 0.0574, 0.5], "ends_as": "Ni on Ge's site beside a vacancy of Ni", "charge": 0}, "method": {"name": "r²SCAN supercell, relaxed in a fixed cell", "program": "dft", "known_error": "In 25 pure metals the vacancy's energy was 0.3 eV from the measured one on average and up to 1.1 eV off; no alloy or metallic compound was checked, and of magnetic compounds only two oxides, whose O vacancies were 0.3 and 0.9 eV too high."}, "notes": ["It is in a supercell of 90 atoms that repeats every 12.2 Å.", "In the compound the chemical potential of Ge is at most its element's, and wherever it is lower, the vacancy costs less by as much.", "An element's sites are numbered in the order in which the structure lists them."], "structure": {"cell": {"a": 4.073, "b": 21.48, "c": 4.082}, "sites": [["Y", "4i", 0, 0.1685, 0], ["Ni", "4j", 0, 0.39, 0.5], ["Ge", "4i", 0, 0.4428, 0], ["Ge", "4j", 0, 0.0574, 0.5], ["Ge", "4j", 0, 0.2837, 0.5]], "relaxed_in": "r²SCAN", "starting_structure": "a calculated one from the Materials Project"}, "values": {"formation_energy_with_its_atom_put_in_its_element_eV": 1.59, "the_same_with_no_atom_moved_eV": 2.34, "element_as": "Ge (space group Fd-3m)", "change_of_net_moment_muB": 0.0}, "ground_state": {"method": "r²SCAN", "program": "dft", "energy_above_hull_meV_per_atom": 0, "magnetic_order": "none"}, "notes_on_the_results": {"notes": ["Of the sites that DFT relaxed, the cheapest is Ge2.", "Relaxing moves the nearest atoms: 2 Ni by between 2.21 Å inwards and 0.18 Å outwards; 1 Ge by 0.18 Å inwards. One Ni atom moves into the empty site and leaves its own, so the defect is an antisite beside a vacancy of Ni. The distances that shorten by 0.4 Å or more, to under 3.6 Å, are 1 Ge–Ni from 4.13 to 2.39 Å, 1 Ni–Ni from 4.07 to 2.52 Å, 2 Ge–Ni from 4.70 to 2.57 Å, 1 Ge–Ge from 4.08 to 3.43 Å and 2 Ge–Ge from 4.07 to 3.54 Å.", "A learned potential (PET-OMat) gave DFT its first guesses. It also pushed the atoms around this vacancy to look for other minima, and the lowest that it reached in that way led DFT to the form that counts. Such a search can miss a still lower one. Also relaxed: Ge1 from a pushed guess, 0.05 eV higher (its largest move is Ni's 2.25 Å and its shortest new contact is Ge–Ni at 2.38 Å); Ge3, 0.29 eV higher (its largest move is Ge's 0.19 Å); Ge1 from its first guess, 0.58 eV higher (its largest move is Ge's 0.21 Å); Ge2 from its first guess, 0.58 eV higher. Part of that comparison is only on the relaxation's coarser k-points."]}, "run_times": {"this_property": ["The learned potential PET-OMat, relaxations of a supercell with a vacancy (89 atoms, 3 defect positions): 42 s on 16 vCPUs (Intel Xeon).", "r²SCAN relaxation in a fixed cell, 2 runs (3×3×3 k-mesh, 5 steps): 3.7 min (89 atoms) and 5.3 min (90 atoms) on 16 vCPUs (Intel Xeon).", "r²SCAN relaxation in a fixed cell, 4 runs (89 atoms, 3×3×3 k-mesh): from 8 s (4 steps) to 9 s (6 steps) on one H100 GPU, summing to 33 s.", "r²SCAN single point, 8 runs (89 atoms): from 2.0 min (3×3×3 k-mesh, spin-polarised) to 5.9 min (90 k-points) on 16 vCPUs, summing to 30 min.", "r²SCAN single point, 4 runs (89 atoms): from 9 s to 11 s (both of those: 3×3×3 k-mesh, spin-polarised) on one H100 GPU, summing to 41 s.", "r²SCAN single point, 5 runs: from 17 s (10 atoms, 243 k-points) to 4.8 min (89 atoms, 3×3×3 k-mesh) on 4 vCPUs, summing to 12 min.", "Together these used 11 vCPU-hours and 74 s of an H100.", "Its runs, timed or not, include those on the perfect crystal, but not any shared ones behind its element's energy."]}}